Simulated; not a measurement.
{"formula": "BaScGa2", "space_group": "P4/mmm", "property": "electric field gradients and quadrupole couplings", "method": {"name": "r²SCAN", "program": "dft", "known_error": "In our tests on 74 crystals, 83 quadrupole couplings of various elements lay typically 10% from the measured ones, and within 25% four times in five, though small ones can be far off."}, "notes": ["The gradients are for atoms at rest. Vzz is the tensor's principal value of largest size. A coupling is the size of eQVzz/h, for the isotope's tabulated quadrupole moment Q (Stone, IAEA, INDC(NDS)-0833, 2021)."], "caution": "Some of these results are doubtful; see the notes after them.", "values": {"sites": {"Ba": {"Vzz_1e21_V_per_m2": -14.4, "asymmetry": 0.0, "isotope": "137Ba", "quadrupole_coupling_size_MHz": 82.0, "highest_NQR_line_MHz": 41.0}, "Sc": {"Vzz_1e21_V_per_m2": 3.5, "asymmetry": 0.0, "isotope": "45Sc", "quadrupole_coupling_size_MHz": 18.6, "highest_NQR_line_MHz": 3.98}, "Ga": {"Vzz_1e21_V_per_m2": -1.85, "asymmetry": 0.0, "Vzz_axis": "along c (towards a neighbouring Ga)", "isotope": "69Ga", "quadrupole_coupling_size_MHz": 7.65, "highest_NQR_line_MHz": 3.83}}}, "structure": {"cell": {"a": 3.651, "c": 7.519}, "sites": [["Ba", "1a", 0, 0, 0], ["Sc", "1b", 0, 0, 0.5], ["Ga", "2h", 0.5, 0.5, 0.3179]], "relaxed_in": "r²SCAN", "starting_structure": "a calculated one from the Alexandria database"}, "ground_state": {"method": "r²SCAN", "program": "dft", "energy_above_hull_meV_per_atom": 87, "magnetic_order": "none"}, "notes_on_the_results": {"notes": ["By Löwdin's projections, Ga's p orbital along the axis of Vzz holds 0.76 electrons, and the two across it 0.78 each on average. These counts move charge from anions to cations, so they compare only between sites with like neighbours, and to about 0.03 electron. In our tests an imbalance of under 0.2 electron followed the gradient poorly.", "At Ba and Sc, a coarser mesh of k-points may change the gradient by up to a quarter, or by 0.04 × 10²¹ V/m² where it is small."]}, "run_times": {"this_property": ["r²SCAN single point with electric field gradients (4 atoms, 9,680 k-points): 23 s on 16 vCPUs (Intel Xeon).", "r²SCAN single point with electric field gradients (4 atoms, 3,872 k-points): 46 s on 4 vCPUs (Intel Xeon).", "r²SCAN single point (4 atoms, 1,944 k-points): 37 s on 4 vCPUs (Intel Xeon).", "Together these used 12 vCPU-minutes."]}}